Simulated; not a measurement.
{"formula": "Ni5Pt6", "space_group": "P2/m", "property": "Bader charges", "method": {"name": "r²SCAN, with Bader's analysis of the density", "program": "our DFT code", "known_error": "In our tests on over 100 crystals, our DFT code's and VASP's mean charges of an element differed by 0.01 e in the median, and by about 0.3 e at most, in perchlorates, where our DFT code's match a calculation with all the electrons."}, "notes": ["Sites are numbered by element in the order of the structure's list, and are given only where an element's atoms differ by 0.05 e or more.", "A Bader charge is not an oxidation state: in a salt it's usually smaller, and in an alloy it also counts how the atoms share the space.", "Our own script averages the atoms' charges, and gives any maximum of the density on a bond between two like atoms of a non-metal or metalloid to those atoms.", "Electrons between the atoms, as in an electride, count as an atom's unless the density has a maximum there.", "The values leave out spin–orbit coupling.", "The remaining notes are on the crystal's structure and ground state.", "Another structure of this formula, one from Alexandria in space group P1, lies 34 meV per atom below the crystal.", "r²SCAN can give a metal moments that are too large, or that the real one lacks, and can choose the wrong order."], "values": {"mean_charges_e": {"Ni": 0.45, "Pt": -0.38}, "charges_of_unlike_sites_e": {"Ni1": 0.52, "Ni2": 0.45, "Ni3": 0.42}, "mean_basin_volumes_Å3": {"Ni": 9.9, "Pt": 17.4}}, "structure": {"cell": {"a": 4.43, "b": 5.392, "c": 6.455, "beta": 94.75}, "sites": [["Ni", "1a", 0, 0, 0], ["Ni", "2m", 0.3344, 0, 0.666], ["Ni", "2n", 0.335, 0.5, 0.6675], ["Pt", "2j", 0.5, 0.253, 0], ["Pt", "4o", 0.1647, 0.2529, 0.3302]], "relaxed_in": "r²SCAN", "starting_structure": "a calculated one from the Alexandria database"}, "ground_state": {"method": "r²SCAN", "program": "our DFT code", "energy_above_hull_meV_per_atom": 82, "magnetic_order": "ferromagnetic"}, "run_times": {"this_property": ["Our DFT code, r²SCAN single point with Bader charges (11 atoms, 550 k-points, spin-polarised): 2.0 min on 16 vCPUs (Intel Xeon)."]}}